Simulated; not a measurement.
{"title": "On Ag(111) with an adatom, one Ag atom takes 1 I and then 1 PMe₃", "sort": "ligands on a metal's adatom", "process": "A model of a step in thermal atomic layer etching. Materials and reagents are varied systematically, so this pair needn't be a known or workable etch.", "surface": "Ag(111) with an adatom. The reacting atom is the added Ag. It starts with 3 Ag as neighbours.", "notation": "Each energy is that of its equation's right side less the left, so it's negative where energy is released. What isn't in square brackets is a gas. PMe₃ is trimethylphosphine.", "series": [{"series": "On a face-centred cubic metal's (111) face with an adatom, a metal atom takes 1 I and then 1 PMe₃", "what_changes": "the metal", "here": "Ag"}], "method": {"slab": "The slab was cut from the crystal at r²SCAN+rVV10's lattice, with 3 atomic layers, of which the lowest is held at the bulk's places. One further atom sits where the crystal would go on. For this record DFT relaxed all but the 25 held atoms of the slab's 76 (Ag₇₆), in a periodic cell of 14.41 by 14.41 Å at 60° (1.80 nm²) that is 27.5 Å high.", "dft": "Plane-wave PAW DFT in our DFT code, with a cutoff of 570 eV (around which the plane waves fade out), a 3×3 mesh of k-points centred on Γ, Gaussian smearing of 0.1 eV and a dipole correction. Each gas is one molecule in a box, at the same cutoff. Structures were converged on r²SCAN+rVV10's own forces, to 0.03 eV/Å unless a doubt says otherwise, by our optimiser, in which a learned potential only chooses the next point. Each energy is then a single point with a search for lower electronic states, magnetic ones included. The values in rev-vdW-DF2 and RPBE are such single points on r²SCAN+rVV10's structures, and not those methods' own minima or saddles. RPBE has no dispersion term, so can put a state that dispersion binds, as it does a large adsorbed molecule, far too high.", "search": "Each changed surface was searched with the potential PET-MAD-S 1.6, learned from r²SCAN without spin, with D3(BJ) added, in 144 relaxations from random starts, short hot dynamics and ligands placed anew. The lowest forms were then annealed and ranked again by a second learned potential, for further starts. Only forms in which every ligand is whole and bonded to the reacting atom, and no other metal atom has moved by over 1.6 Å, were counted. Each ligand also had to be no more than 0.3 Å further from the adatom than from the terrace. Molecules' shapes and spins were searched with the learned potential OrbMol-v2. DFT relaxed the lowest one or few of each, and its own lowest is given. A lower form may exist.", "crystal": "The bulk crystal is Ag in the space group Fm-3m, relaxed in r²SCAN+rVV10, with a 20×20×20 mesh of k-points."}, "known_errors": ["This sort of step hasn't been checked against measurements on surfaces.", "A search with twice the effort and another seed led DFT to a form of one of the changed surfaces over 0.1 eV lower in 11 of 46 repeated cases (by up to 1.33 eV). Those repeats were made without any deeper search. On halides, slabs with 1.5 to 2.1 times the atoms changed 12 cases' energies by 0.076 eV on average (2.1% of their mean size), and by at most 0.22. VASP, on the same structures and where it found the same total moments, changed 26 cases' energies by 0.035 eV on average (1.3% of their mean size), and by at most 0.18. A finer k-mesh changed 24 cases' energies by 0.007 eV on average (0.2% of their mean size), and by at most 0.08.", "Molecules and crystals passed our check of the changes between like cases, against measured or tabulated enthalpies, which include the vibrations that these energies lack. r²SCAN+rVV10's mean errors, with their shares of the enthalpies' mean size, were 0.17 eV (5%) for 19 sublimations of halides, 0.10 eV (9%) for 13 gaseous dimers and adducts, 0.31 eV (33%) for 9 gas reactions that each exchange two to four F for Cl (half of it from InF₃ alone) and 0.33 eV (35%) for 4 reactions that form gaseous acetylacetonates. In the first two groups its values mostly lie above the enthalpies. On r²SCAN+rVV10's structures the four shares were 4, 8, 50 and 52% in HSE06-D3(BJ); 11, 10, 39 and 46% in rev-vdW-DF2; 43, 42, 41 and 53% in RPBE; 4, 5, 35 and 24% in ωB97M-V.", "Energies are electronic ones, extrapolated to no smearing, with no zero-point, thermal or entropy terms and no spin–orbit coupling. They hold for this slab and coverage, and the slab's size wasn't varied for this case.", "These are differences between minima. No barrier was calculated, nor any decomposition of the ligands, and each gas is the one written molecule, though some would condense or form larger ones."], "values": [{"quantity": "energy to take up the last ligand", "definition": "[the surface with 1 I on its Ag atom] + PMe₃ → [the surface with 1 I and 1 PMe₃ on its Ag atom]", "eV": {"r²SCAN+rVV10": -1.56, "rev-vdW-DF2": -1.4, "RPBE": -0.73}, "agreement": "The 2 methods with dispersion agree on the sign, and span 0.16 eV, or 10% of r²SCAN+rVV10's value. RPBE, without dispersion, has the same sign as r²SCAN+rVV10."}, {"quantity": "energy for the atom to leave with its ligands", "definition": "[the surface with 1 I and 1 PMe₃ on its Ag atom] → [the surface without its Ag atom] + AgI(PMe₃)", "eV": {"r²SCAN+rVV10": 2.12, "rev-vdW-DF2": 1.72, "RPBE": 0.41}, "agreement": "The 2 methods with dispersion agree on the sign, and span 0.40 eV, or 19% of r²SCAN+rVV10's value. RPBE, without dispersion, has the same sign as r²SCAN+rVV10."}, {"quantity": "energy of the whole removal from this site", "definition": "[the starting surface] + HI + PMe₃ → [the surface without its Ag atom] + AgI(PMe₃) + 0.5 H₂", "eV": {"r²SCAN+rVV10": -1.27, "rev-vdW-DF2": -1.18, "RPBE": -1.28}, "agreement": "The 2 methods with dispersion agree on the sign, and span 0.09 eV, or 7% of r²SCAN+rVV10's value. RPBE, without dispersion, has the same sign as r²SCAN+rVV10."}, {"quantity": "energy of the whole removal from the bulk crystal", "definition": "[one Ag atom's share of the bulk crystal] + HI + PMe₃ → AgI(PMe₃) + 0.5 H₂", "eV": {"r²SCAN+rVV10": -0.45, "rev-vdW-DF2": -0.52, "RPBE": -0.9}, "agreement": "The 2 methods with dispersion agree on the sign, and span 0.07 eV, or 16% of r²SCAN+rVV10's value. RPBE, without dispersion, has the same sign as r²SCAN+rVV10."}], "states": {"about": "All of these are r²SCAN+rVV10's, unless a key names another method. An atom's number is its place in the cell, and a bonded neighbour is any atom within about 1.3 times the sum of the covalent radii. Where a molecule has no bound empty level, its LUMO is a state of its box. A d band's centre is taken from 10 eV below the Fermi level to 5 eV above. The dipole is the whole cell's, and is positive where its positive end is on top. Numbers differ from state to state. Positions are those of the reacting atom, its ligands and their bonded neighbours, or of the atoms around a vacancy, with the vacuum along +z.", "each": [{"state": "the starting surface", "formula": "Ag₇₆", "bonded_neighbours_Å": {"Ag76": "Ag64 2.71, Ag68 2.71, Ag63 2.71"}, "bonds_that_tie_it_to_the_surface_Å": {"Ag76": [2.71, 2.71, 2.71]}, "bader_charges_e": {"Ag76": 0.02}, "work_function_eV": 4.35, "d_band_centres_from_the_fermi_level_eV": {"Ag76": -4.03}, "dipole_e_Å": 0.17, "positions_Å": "Ag63 8.62 4.97 10.68; Ag64 11.56 4.97 10.68; Ag68 10.09 7.53 10.68; Ag76 10.09 5.83 12.79"}, {"state": "the surface with 1 I on its Ag atom", "formula": "Ag₇₆I", "other_starts_relaxed_by_dft_lie_higher_by_eV": [0.0, 0.0, 0.0, 0.53], "bonded_neighbours_Å": {"Ag76": "Ag59 2.69, Ag60 2.74, Ag64 2.74, I77 2.87"}, "bonds_that_tie_it_to_the_surface_Å": {"Ag76": [2.69, 2.74, 2.74]}, "ligands'_bonds_to_metal_atoms_Å": ["I: I77–Ag58 3.11, I77–Ag63 2.95, I77–Ag76 2.87"], "rise_from_its_starting_place_Å": -0.02, "bader_charges_e": {"Ag76": 0.15, "I77": -0.37}, "work_function_eV": 4.48, "d_band_centres_from_the_fermi_level_eV": {"Ag76": -4.18}, "dipole_e_Å": 0.01}, {"state": "the surface with 1 I and 1 PMe₃ on its Ag atom", "formula": "Ag₇₆PC₃H₉I", "other_starts_relaxed_by_dft_lie_higher_by_eV": [0.0, 0.03, 0.04], "bonded_neighbours_Å": {"Ag76": "P78 2.41, Ag63 2.74, Ag68 2.78, Ag64 2.84, I77 2.87"}, "bonds_that_tie_it_to_the_surface_Å": {"Ag76": [2.74, 2.78, 2.84]}, "ligands'_bonds_to_metal_atoms_Å": ["I: I77–Ag58 3.10, I77–Ag59 2.99, I77–Ag63 3.19, I77–Ag76 2.87", "PMe₃: P78–Ag76 2.41"], "rise_from_its_starting_place_Å": 0.08, "bader_charges_e": {"Ag76": 0.14, "I77": -0.39, "P78": 1.82, "sum over the ligands": -0.12}, "work_function_eV": 3.69, "d_band_centres_from_the_fermi_level_eV": {"Ag76": -4.48}, "dipole_e_Å": 0.79, "positions_Å": "Ag58 7.17 2.47 10.73; Ag59 10.12 2.48 10.73; Ag63 8.61 5.01 10.63; Ag64 11.56 5.00 10.67; Ag68 10.10 7.52 10.67; Ag76 9.96 5.82 12.87; I77 8.76 3.25 13.28; P78 10.66 7.39 14.56; C79 10.52 6.85 16.30; C80 12.38 7.94 14.43; C81 9.72 8.95 14.52; H82 10.83 7.64 16.98; H83 11.14 5.96 16.45; H84 9.48 6.58 16.51; H85 12.63 8.65 15.22; H86 12.53 8.42 13.46; H87 13.06 7.08 14.48; H88 9.86 9.42 13.54; H89 8.66 8.74 14.65; H90 10.06 9.63 15.30"}, {"state": "PMe₃", "formula": "PC₃H₉", "bader_charges_e": {"P1": 1.6}}, {"state": "the surface without its Ag atom", "formula": "Ag₇₅", "work_function_eV": 4.47, "dipole_e_Å": 0.0}, {"state": "AgI(PMe₃)", "formula": "AgPC₃H₉I", "bonded_neighbours_Å": {"Ag1": "P3 2.32, I2 2.57"}, "bader_charges_e": {"Ag1": 0.18, "I2": -0.51, "P3": 1.85}, "homo_lumo_gap_eV": {"r²SCAN+rVV10": 4.33}, "positions_Å": "Ag1 8.83 10.50 9.61; I2 9.01 12.81 10.73; P3 8.68 8.40 8.63; C4 9.38 8.26 6.96; C5 9.53 7.08 9.54; C6 6.99 7.75 8.43; H7 10.43 8.54 6.98; H8 8.86 8.95 6.29; H9 9.27 7.25 6.57; H10 9.42 6.12 9.03; H11 10.58 7.32 9.64; H12 9.11 7.00 10.55; H13 6.50 7.69 9.40; H14 7.01 6.76 7.97; H15 6.41 8.43 7.80"}, {"state": "HI", "formula": "HI", "bonded_neighbours_Å": {"H1": "I2 1.61"}, "bader_charges_e": {"H1": -0.06, "I2": 0.06}}, {"state": "H₂", "formula": "H₂", "bonded_neighbours_Å": {"H1": "H2 0.74"}, "bader_charges_e": {"H1": 0.0, "H2": 0.0}}]}, "run_times": ["r²SCAN+rVV10 relaxation in our DFT code, with the learned potential PET-MAD choosing the steps, 11 runs (75 to 90 atoms): 91 to 324 s each on 32 vCPUs (AMD EPYC).", "r²SCAN+rVV10 single point in our DFT code, with a search for lower electronic states, 11 runs (75 to 90 atoms): 493 to 1,060 s each on 32 vCPUs (AMD EPYC).", "rev-vdW-DF2 single point in our DFT code, with a search for lower electronic states, 4 runs (75 to 90 atoms): 249 to 483 s each on 32 vCPUs (AMD EPYC).", "RPBE single point in our DFT code, with a search for lower electronic states, 4 runs (75 to 90 atoms): 221 to 539 s each on 32 vCPUs (AMD EPYC).", "search for low forms with the learned potential PET-MAD and D3(BJ), 3 runs (75 to 90 atoms): 1,096 to 1,361 s each on 16 vCPUs (AMD EPYC).", "anneals by molecular dynamics, and relaxations with a learned potential, and not DFT, 3 runs (75 to 90 atoms): 37 to 148 s each on one shared H100.", "search for a molecule's low forms with the learned potential OrbMol-v2, 4 runs (2 to 15 atoms): 9 to 55 s each on 8 vCPUs (AMD EPYC, Intel Xeon).", "r²SCAN+rVV10 relaxation of a molecule in our DFT code, with the learned potential OrbMol-v2 choosing the steps, 4 runs (2 to 15 atoms): 10 to 27 s each on 16 vCPUs (AMD EPYC).", "r²SCAN+rVV10 single point of a molecule in our DFT code, with a search for lower electronic states, 4 runs (2 to 15 atoms): 37 to 83 s each on 8 vCPUs (AMD EPYC).", "rev-vdW-DF2 single point of a molecule in our DFT code, with a search for lower electronic states, 4 runs (2 to 15 atoms): 16 to 38 s each on 8 vCPUs (AMD EPYC).", "RPBE single point of a molecule in our DFT code, with a search for lower electronic states, 4 runs (2 to 15 atoms): 8 to 20 s each on 8 vCPUs (AMD EPYC).", "r²SCAN+rVV10 single point of the bulk crystal in our DFT code, with a search for lower electronic states (1 atoms): 6 s on 16 vCPUs (AMD EPYC).", "rev-vdW-DF2 single point of the bulk crystal in our DFT code, with a search for lower electronic states (1 atoms): 6 s on 16 vCPUs (AMD EPYC).", "RPBE single point of the bulk crystal in our DFT code, with a search for lower electronic states (1 atoms): 5 s on 16 vCPUs (AMD EPYC)."]}